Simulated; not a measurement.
{"formula": "Y3As2Se", "space_group": "P-3m1", "property": "plasma frequency and Fermi velocity", "method": {"name": "r²SCAN", "program": "The DFT code and BoltzTraP2 26.3.1", "known_error": "In our tests on 28 metals, its plasma frequencies missed the measured ones by 13% in the median and were mostly too high, most of all in the magnets Fe and FeSn, at 1.7 and 2.6 times the measured."}, "notes": ["BoltzTraP2 interpolated the bands from 362 irreducible k-points. The sums over the Fermi surface are at 300 K, without spin–orbit coupling. The plasma frequency is Drude's, unscreened. All electrons are taken to have one mean free path λ, which isn't calculated. Correlations that make electrons heavier are left out."], "structure": {"cell": {"a": 4.105, "c": 10.071}, "sites": [["Y", "1a", 0, 0, 0], ["Y", "2d", "1/3", "2/3", 0.3217], ["As", "2d", "1/3", "2/3", 0.8327], ["Se", "1b", 0, 0, 0.5]], "relaxed_in": "r²SCAN", "starting_structure": "a calculated one from the Open Quantum Materials Database"}, "values": {"plasma_frequency_eV": 3.88, "rms_fermi_velocity_1e5_m_per_s": 7.69, "resistivity_times_mean_free_path_1e-16_ohm_m2": 25.8, "lowest_plasma_frequency_eV": 3.16, "highest_plasma_frequency_eV": 4.2, "resistivity_times_mean_free_path_along_best_axis_1e-16_ohm_m2": 22.2, "resistivity_times_mean_free_path_along_worst_axis_1e-16_ohm_m2": 37.7}, "ground_state": {"method": "r²SCAN", "program": "dft", "energy_above_hull_meV_per_atom": 8, "magnetic_order": "none"}, "notes_on_the_results": {"notes": ["The plasma frequency is 4.20 eV in the ab plane and 3.16 along c, with a root mean square of 3.88. On their own k-mesh, these sums have 0.24 states per eV and atom at the Fermi level.", "The resistivity times λ is 22.2 × 10⁻¹⁶ Ω m² in the ab plane and 37.7 along c, with a harmonic mean of 25.8.", "The remaining notes are on the crystal's structure and ground state.", "The crystal lies 8 meV per atom above another structure of this formula, one from OQMD in space group Immm."]}, "run_times": {"this_property": ["r²SCAN single point with band energies, 2 runs (6 atoms, 400 k-points): 13 s (bands at 68 k-points) and 16 s (bands at 183 k-points) on 4 vCPUs (AMD EPYC).", "r²SCAN single point with band energies, 3 runs (6 atoms, 400 k-points): from 8 s (bands at 362 k-points) to 9 s (bands at 320 k-points) on 16 vCPUs (AMD EPYC), summing to 25 s.", "BoltzTraP2, band interpolation and Boltzmann transport, 3 runs (6 atoms, 2 bands): from 5 s (68 irreducible k-points) to 7 s (362 irreducible k-points) on 4 vCPUs (AMD EPYC), summing to 17 s.", "Together these used 9.7 vCPU-minutes."]}}